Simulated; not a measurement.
{"formula": "Cs3IO5", "space_group": "Cmcm", "property": "point defect", "of": {"defect": "N on O's site", "site": ["O", "4c", 0, 0.5339, 0.25]}, "method": {"name": "r²SCAN supercell at one k-point, searched from several starting structures in PBEsol, corrected for its size, and set against HSE06's band edges", "program": "VASP 6.6.1, with our DFT code for the band edges and the permittivity, and pydefect 0.10.1 for the correction", "known_error": "Twenty-four acceptors' levels were 0.26 eV from measured ones on average, and mostly too deep; formation energies were 0.5 eV off for Schottky and Frenkel pairs, nearly all in halides, and a like calculation of neutral oxygen vacancies was 0.8 eV off."}, "notes": ["The remaining notes are on the crystal's structure and ground state.", "The gap in r²SCAN is typically 20 to 30% too narrow, by our tests."], "caution": "Some of these results are doubtful; see the notes after them.", "values": {"stable_charges": null, "transition_levels": null, "formation_energy_with_fermi_level_at_valence_band_top_eV": null, "formation_energy_with_fermi_level_in_mid_gap_eV": null}, "structure": {"cell": {"a": 9.696, "b": 8.817, "c": 9.321}, "sites": [["Cs", "4c", 0, 0.2008, 0.25], ["Cs", "8e", 0.2711, 0, 0], ["I", "4c", 0, 0.7415, 0.25], ["O", "4c", 0, 0.5339, 0.25], ["O", "8f", 0, 0.1685, 0.5722], ["O", "8g", 0.1921, 0.7481, 0.25]], "relaxed_in": "r²SCAN", "starting_structure": "a calculated one from the Materials Cloud three-dimensional crystals database, as copied in the data set Massive Atomic Diversity"}, "ground_state": {"method": "r²SCAN", "program": "our DFT code", "energy_above_hull_meV_per_atom": 0, "magnetic_order": "none"}, "notes_on_the_results": {"notes": ["Charges from +3 to −1 were calculated, in a supercell of 54 atoms whose images lie 9.7 Å apart. There, at one mean-value k-point, away from Γ, VASP relaxed 19 defect structures with PBEsol, and then, with r²SCAN, the best at each charge that the defect held. A relaxation stops, often at its first step in the second functional, once it is predicted to gain under 4 meV more in the first or 8 meV in the second, and that gain is counted. One that runs out of steps may have up to 50 meV left. The size correction (after Kumagai and Oba) uses a static permittivity of 7.9 to 9.3 by axis. Of three sites it is on the one that is lowest at a charge of −1, by 0.00 and 0.16 eV in PBEsol. Its other charges were started only there, and on another site its levels may differ.", "The band edges are HSE06's, by our DFT code, 4.0 eV apart. Aligned by the mean electrostatic potential, HSE06's valence-band top lies 0.86 eV below r²SCAN's, and its conduction-band bottom 0.34 eV above r²SCAN's, whose gap is 2.77 eV with the supercell's settings. These values leave out spin–orbit coupling, which hardly changes the ground state's gap. Unless it is said below, a deep level stays put while those edges move, so its depth changes by that edge's shift.", "The defect's levels aren't settled, since at a charge of 0 and −1 a run didn't finish or didn't settle.", "The study goes on without counting those runs of the defect, so none of the numbers below is settled. That leaves no calculated state at a charge of 0, though one there may be stable. It may lie far lower, so any formation energy below may be far too high, and any charge beyond those that were calculated is a guess. As the Fermi level rises through the gap, the defect's charge goes from +3 to +2, then +1, then −1. (+3/+2) lies 0.96 eV above the valence-band top and 3.01 eV below the conduction-band bottom. (+2/+1) lies 1.52 eV above the valence-band top and 2.46 eV below the conduction-band bottom. (+1/−1) isn't settled: at a charge of 0, a state that holds its electron may be missing. Whatever that state's energy, the charges +1 and −1 cross 3.10 eV above the valence-band top and 0.88 eV below the conduction-band bottom, so the donor level is at least that deep. The charge of −1 may not be stable at all, since the state at a charge of 0 may lie lower.", "At a charge of −1, it has 1 I at 1.84 Å, where O had 1 I at 1.83 Å. At a charge of +1, it has 2 O at 1.27 Å, where O had 1 I at 1.83 Å (of which 1 I is now 3.04 Å away), and lies 1.4 Å off the site, and 2 O atoms have moved 1.3 to 1.5 Å off their sites. At a charge of +2, with one unpaired electron and 76% of the atoms' spin on two O, it has 2 O at 1.27 Å, where O had 1 I at 1.83 Å (of which 1 I is now 3.12 Å away), and lies 1.7 Å off the site, and one O atom has moved 1.6 Å off its site. At a charge of +3, it has 2 O at 1.23 to 1.29 Å, where O had 1 I at 1.83 Å (of which 1 I is now 3.44 Å away), and lies 2.4 Å off the site, and one O atom has moved 2.2 Å off its site.", "Formation energy, not settled: 2.99 eV with the Fermi level in mid-gap (−1.47 eV at the valence-band top and 3.22 eV at the conduction-band bottom), with chemical potentials, counted from the elements at 0 K, of −1.10 eV for N and −0.89 eV for O, in equilibrium with solid Cs₅IO₆ (structure by analogy), solid CsI from the Materials Project and solid CsNO₃. By these energies the crystal can't form from I₂ and O₂ at 1000 K and 1 bar (−1.06 eV for I and −1.10 eV for O), so the growth that needs the least of those gases is taken, whether or not it is the best. Where the energy is below zero, the defect would form until it had moved the Fermi level.", "At a charge of −1 at least one starting structure didn't settle, or rearranged the whole cell, and is left out. Not every starting structure settled in the search for a distortion that traps an electron at a charge of +1, so a lower state at a charge of 0 may have been missed.", "These further numbers aren't settled. At a charge of 0 the search for a trapped electron found one that is bound by 2.27 eV, but its level reached the gap's other edge, where this method can't follow it. The distortion that traps the electron costs 0.54 eV, so that its light would peak at 1.17 eV. With a calculated band mass of 0.62 free-electron masses, a hydrogen-like model would bind the electron at a charge of 0 by roughly 0.12 eV.", "At a charge of +3 it has moved so far that it is really an interstitial beside a vacancy. Only the nearest neighbours are listed, so longer bonds may be left out."]}, "run_times": {"this_property": ["Our DFT code, r²SCAN single point (18 atoms, 32 k-points): 17 s on 4 vCPUs (AMD EPYC).", "Our DFT code, HSE06 single point (18 atoms, 32 k-points): 71 s on 16 vCPUs (AMD EPYC).", "Our DFT code, r²SCAN single point with band energies (18 atoms, 64 k-points, bands at 4 k-points): 28 s on 4 vCPUs (AMD EPYC).", "Our DFT code, r²SCAN DFPT Γ-point phonons, permittivity and Born charges with their ground state (18 atoms, 36 k-points, further k-points of its own for the field's response): 55 s on 16 vCPUs (Intel Xeon).", "pydefect, finite-size charge corrections, 25 runs: 2 to 3 s each on 4 vCPUs, summing to 56 s.", "Its runs, timed or not, include those on the perfect crystal, and any on an element, but not those behind its hull of competing phases."]}}